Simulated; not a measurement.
{"formula": "La6Co2In", "space_group": "C2/m", "property": "Bader charges", "method": {"name": "r²SCAN, with Bader's analysis of the density", "program": "our DFT code", "known_error": "In our tests on over 100 crystals, our DFT code's and VASP's mean charges of an element differed by 0.01 e in the median, and by about 0.3 e at most, in perchlorates, where our DFT code's match a calculation with all the electrons."}, "notes": ["Sites are numbered by element in the order of the structure's list, and are given only where an element's atoms differ by 0.05 e or more.", "A Bader charge is not an oxidation state: in a salt it's usually smaller, and in an alloy it also counts how the atoms share the space.", "Our own script averages the atoms' charges, and gives any maximum of the density on a bond between two like atoms of a non-metal or metalloid to those atoms.", "Electrons between the atoms, as in an electride, count as an atom's unless the density has a maximum there.", "The remaining notes are on the crystal's structure and ground state.", "r²SCAN puts the magnetic metals Cr, Fe and Co too low in energy beside many of their compounds, so one that has been made can seem unstable, most of all where that element is among its competing phases."], "caution": "The crystal's structure or ground state is in some doubt; see the notes after the results.", "values": {"mean_charges_e": {"La": 0.74, "Co": -1.4, "In": -1.66}, "charges_of_unlike_sites_e": {"La1": 0.7, "La2": 0.75, "La3": 0.78}, "mean_basin_volumes_Å3": {"La": 27.7, "Co": 22.7, "In": 44.2}}, "structure": {"cell": {"a": 11.223, "b": 4.997, "c": 9.185, "beta": 96.26}, "sites": [["La", "4i", 0.0994, 0, 0.3706], ["La", "4i", 0.2945, 0, 0.8805], ["La", "4i", 0.3978, 0, 0.32], ["Co", "4i", 0.255, 0, 0.6268], ["In", "2a", 0, 0, 0]], "relaxed_in": "r²SCAN", "starting_structure": "a calculated one from the Alexandria database"}, "ground_state": {"method": "r²SCAN", "program": "our DFT code", "energy_above_hull_meV_per_atom": 65, "magnetic_order": "none"}, "notes_on_the_results": {"notes": ["The remaining notes are on the crystal's structure and ground state.", "Another structure of this formula, one built by analogy with a form of Sm₆Co₂In, in space group Immm, lies 22 meV per atom below the crystal."]}, "run_times": {"this_property": ["Our DFT code, r²SCAN single point with Bader charges (9 atoms, 360 k-points): 19 s on 16 vCPUs (AMD EPYC)."]}}